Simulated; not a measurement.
{"formula": "Sc12Co6Rh", "space_group": "Im-3", "property": "magnetic ground state among collinear orders", "method": {"name": "r²SCAN", "program": "dft", "known_error": "On metals of V to Ni other than oxides and halides in our tests, it told rightly whether a magnet has a net moment or is an antiferromagnet in 82 of 96, made strong magnets' net moments 14% too large on average, and gave moments to 13 of 22 that have no magnetic order. Its competing phases and elements may have used any of our builds. Put on one zero, their energies agreed within 0.13 meV per atom in nine of ten, but about one magnetic run in fifty ended in another state."}, "notes": ["The moments are spins alone, and a site's is that within a sphere whose radius is about 0.4 of its atom's shortest bond.", "Moments that are too large can reverse the polarisation's sign, as they do in iron.", "r²SCAN puts the magnetic metals Cr, Fe and Co too low in energy beside many of their compounds, so one that has been made can seem unstable, most of all where that element is among its competing phases.", "In our tests r²SCAN made most magnetic metals' net moments too large, a few by over half. A weak moment can be several times too large, and even a large one may not be real."], "caution": "Some of these results are doubtful; see the notes after them.", "structure": {"cell": {"a": 8.873}, "sites": [["Sc", "24g", 0, 0.1929, 0.2915], ["Co", "12e", 0.1207, 0, 0.5], ["Rh", "2a", 0, 0, 0]], "relaxed_in": "r²SCAN", "starting_structure": "a calculated one from the Alexandria database"}, "values": {"magnetic_order": "ferrimagnetic", "kind_of_order_is_decided_in_this_method": true, "net_moment_μB_per_formula_unit": 0.59, "magnetisation_T": 0.02, "site_moments_μB": {"Sc": -0.14, "Co": 0.77, "Rh": 0.05}, "spin_polarisation_at_fermi_level_percent": -36, "list_of_orders": [{"order": "parallel spins on Co", "energy_meV_per_magnetic_atom": 0}, {"order": "spins opposed in 1/3 of the Co–Co pairs at 3.53 Å", "energy_meV_per_magnetic_atom": 11.2}, {"order": "spins opposed in all of the Co–Co pairs at 3.53 Å (0.3 μB on Co)", "energy_meV_per_magnetic_atom": 19.4}, {"order": "no moments", "energy_meV_per_magnetic_atom": 21}]}, "ground_state": {"method": "r²SCAN", "program": "dft", "energy_above_hull_meV_per_atom": 109}, "notes_on_the_results": {"notes": ["By their coarse meshes of k-points, the list's energies can be several meV off.", "The polarisation is averaged over about 0.1 eV, and is negative since it favours the minority spin.", "The sites' moments are largely cancelled by an opposed spin that is spread over the other atoms and between them.", "This is the lowest state found from seven collinear starts. The list's distances and energies, per Co, are from rougher runs with fewer k-points, on the structure relaxed from parallel spins. With the two compared states relaxed and with the full k-points, the best other state whose large spins aren't parallel lies 7.7 meV per Co higher."]}}